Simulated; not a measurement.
{"formula": "CaGaSi", "space_group": "P6_3/mmc", "property": "electric field gradients and quadrupole couplings", "method": {"name": "r²SCAN", "program": "dft", "known_error": "In our tests on 74 crystals, 83 quadrupole couplings of various elements lay typically 10% from the measured ones, and within 25% four times in five, though small ones can be far off."}, "notes": ["The gradients are for atoms at rest. Vzz is the tensor's principal value of largest size. A coupling is the size of eQVzz/h, for the isotope's tabulated quadrupole moment Q (Stone, IAEA, INDC(NDS)-0833, 2021). A site's number counts its element's sites in the structure's order."], "caution": "Some of these results are doubtful; see the notes after them.", "structure": {"cell": {"a": 4.104, "c": 17.701}, "sites": [["Ca", "2a", 0, 0, 0], ["Ca", "2b", 0, 0, 0.25], ["Ga", "4f", "1/3", "2/3", 0.1394], ["Si", "4f", "1/3", "2/3", 0.6152]], "relaxed_in": "r²SCAN", "starting_structure": "a calculated one from the Alexandria database"}, "values": {"sites": {"Ca1": {"Vzz_1e21_V_per_m2": 0.8, "asymmetry": 0.0, "isotope": "43Ca", "quadrupole_coupling_size_MHz": 0.789, "highest_NQR_line_MHz": 0.169}, "Ca2": {"Vzz_1e21_V_per_m2": 1.15, "asymmetry": 0.0, "isotope": "43Ca", "quadrupole_coupling_size_MHz": 1.13, "highest_NQR_line_MHz": 0.243}, "Ga": {"Vzz_1e21_V_per_m2": 3.26, "asymmetry": 0.0, "Vzz_axis": "along c", "isotope": "69Ga", "quadrupole_coupling_size_MHz": 13.5, "highest_NQR_line_MHz": 6.73}, "Si": {"Vzz_1e21_V_per_m2": -0.84, "asymmetry": 0.0}}}, "ground_state": {"method": "r²SCAN", "program": "dft", "energy_above_hull_meV_per_atom": 0, "magnetic_order": "none"}, "notes_on_the_results": {"notes": ["By Löwdin's projections, Ga's p orbital along the axis of Vzz holds 0.89 electrons, and the two across it 0.77 each on average. These counts move charge from anions to cations, so they compare only between sites with like neighbours, and to about 0.03 electron. In our tests an imbalance of under 0.2 electron followed the gradient poorly.", "At Ca1, Ca2 and Si, a coarser mesh of k-points may change the gradient by up to a quarter, or by 0.04 × 10²¹ V/m² where it is small."]}, "run_times": {"this_property": ["r²SCAN single point with electric field gradients (12 atoms, 1,024 k-points): 18 s on 16 vCPUs (Intel Xeon).", "r²SCAN single point with electric field gradients (12 atoms, 432 k-points): 19 s on 4 vCPUs (Intel Xeon).", "r²SCAN single point (12 atoms, 432 k-points): 24 s on 4 vCPUs (Intel Xeon).", "Together these used 7.7 vCPU-minutes."]}}